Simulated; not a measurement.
{"formula": "RaNi3V2O8(OH)2", "space_group": "R-3m", "property": "Bader charges", "method": {"name": "r²SCAN+U (U = 2.4 eV on Ni and 1 eV on V), with Bader's analysis of the density", "program": "our DFT code", "known_error": "In our tests on over 100 crystals, our DFT code's and VASP's mean charges of an element differed by 0.01 e in the median, and by about 0.3 e at most, in perchlorates, where our DFT code's match a calculation with all the electrons."}, "notes": ["Sites are numbered by element in the order of the structure's list, and are given only where an element's atoms differ by 0.05 e or more.", "A Bader charge is not an oxidation state: in a salt it's usually smaller, and in an alloy it also counts how the atoms share the space.", "Our own script averages the atoms' charges, and gives any maximum of the density on a bond between two like atoms of a non-metal or metalloid to those atoms.", "The values leave out spin–orbit coupling.", "The remaining notes are on the crystal's structure and ground state.", "Nearly all the compounds of Ra from which the hull is built are copies of like elements' compounds, so a missing competing phase is likelier than usual.", "In our tests on oxides of divalent Mn or Ni, the gap in r²SCAN with a U was mostly too narrow, by up to 1.8 eV.", "r²SCAN+U can choose the wrong magnetic order, or give one to a crystal that really has none."], "values": {"mean_charges_e": {"Ra": 1.73, "Ni": 1.38, "V": 2.27, "O": -1.17, "H": 0.64}, "charges_of_unlike_sites_e": {"O1": -1.27, "O2": -1.07, "O3": -1.16}, "mean_basin_volumes_Å3": {"Ra": 28.6, "Ni": 8.5, "V": 7.5, "O": 13.9, "H": 1.6}}, "structure": {"cell": {"a": 5.882, "c": 21.195}, "sites": [["Ra", "3a", 0, 0, 0], ["Ni", "9d", 0.5, 0, 0.5], ["V", "6c", 0, 0, 0.4167], ["O", "6c", 0, 0, 0.2126], ["O", "6c", 0, 0, 0.3381], ["O", "18h", 0.1625, 0.8375, 0.5578], ["H", "6c", 0, 0, 0.2589]], "relaxed_in": "r²SCAN+U (U = 2.4 eV on Ni and 1 eV on V)", "starting_structure": "a guess, made by putting other elements into another crystal's structure, with its cell estimated from like compounds, by learned potentials and a fit to DFT's volumes"}, "ground_state": {"method": "r²SCAN+U", "program": "our DFT code", "energy_above_hull_meV_per_atom": 0, "magnetic_order": "antiferromagnetic"}, "notes_on_the_results": {"notes": ["The remaining notes are on the crystal's structure and ground state.", "The crystal's relaxation began in space group C2/m with 18 atoms in the primitive cell, and ended within 0.03 Å of the higher symmetry of space group R-3m."]}, "run_times": {"this_property": ["Our DFT code, r²SCAN+U single point with Bader charges (36 atoms, 100 k-points, spin-polarised): 2.8 min on 16 vCPUs (Intel Xeon)."]}}